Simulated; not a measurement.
{"formula": "Mg6PdGa2", "space_group": "P-62m", "property": "orbital make-up of the electronic states", "method": {"name": "r²SCAN, with Löwdin's projections of the states", "program": "our DFT code", "known_error": "In our tests on 61 crystals, our DFT code and VASP agreed within 0.05 eV on a centre and 1 point on a share nine times in ten, but another choice of orbitals often changes a share by 10 to 60% of itself, and typically moves a centre by 0.1 eV, or by 0.3 for an early metal's d and 0.7 for a metal's p."}, "notes": ["Our DFT code projects the states on free atoms' orbitals, made orthogonal by Löwdin's method, and our own script averages over energy, so counts and shares are approximate.", "A shell's centre is the mean energy of the middle 80% of its filled states, over all its element's atoms, and its marks are the means around their 10% and 90% points. Its count includes its share of the bonds, so a formally empty shell has one too.", "Energies are from the Fermi level, and states are counted down to −12 eV, or −17 for Ga 4s and Ga 4p. A shell may have gaps between its marks, so its centre is a mean and needn't be a level. Weight in a distant band can pull a mark far out, and the centre too.", "Densities of states are of both spins, and are converged to about 5%, except beside narrow peaks and in dips. Those at the Fermi level are averaged over about 0.1 eV, so beside a steep edge they take in its tail."], "caution": "Some of these results are doubtful; see the notes after them.", "values": {"filled_shells": {"Pd 4d": {"electrons_per_atom": 9.7, "centre_eV": -3.43, "lower_mark_eV": -4.1, "upper_mark_eV": -2.5}, "Ga 4s": {"electrons_per_atom": 1.7, "centre_eV": -6.12, "lower_mark_eV": -8.4, "upper_mark_eV": -2.0}, "Ga 4p": {"electrons_per_atom": 3.3, "centre_eV": -2.55, "lower_mark_eV": -5.7, "upper_mark_eV": -0.5}}, "states_at_the_fermi_level_per_eV_per_atom": 0.37, "mean_states_per_eV_per_atom_in_ranges_from_the_fermi_level": {"−1.5 to 0 eV": 0.35, "−0.3 to 0 eV": 0.3, "0 to 0.3 eV": 0.33, "0 to 1.5 eV": 0.3}, "shares_at_the_fermi_level_percent": {"Ga 4p": 43, "Pd 4d": 3, "Ga 4s": 3, "the rest": 51}, "states_at_the_fermi_level_per_eV_per_atom_of_its_element": {"Pd 4d": 0.11, "Ga 4s": 0.045, "Ga 4p": 0.72}}, "structure": {"cell": {"a": 7.802, "c": 3.255}, "sites": [["Mg", "3f", 0.3777, 0, 0], ["Mg", "3g", 0.7292, 0, 0.5], ["Pd", "1a", 0, 0, 0], ["Ga", "2d", "1/3", "2/3", 0.5]], "relaxed_in": "r²SCAN", "starting_structure": "a calculated one from the Alexandria database"}, "ground_state": {"method": "r²SCAN", "program": "our DFT code", "energy_above_hull_meV_per_atom": 3, "magnetic_order": "none"}, "notes_on_the_results": {"notes": ["Within 1.5 eV of the Fermi level the density of states, per eV and atom and averaged over about 0.1 eV, is highest (0.45) at −0.90 eV. Within 1.5 eV of the Fermi level it is lowest (0.24) at +1.30 eV.", "The rest of the states lies in shells that aren't named, such as most elements' outer s, or in no orbital, as between the atoms. At the Fermi level it is so large that the named shells are a poor description. Most metals' empty p shells aren't projected on, so their neighbours' counts and shares take in part of that weight."]}, "run_times": {"this_property": ["Our DFT code, r²SCAN single point with density of states (9 atoms, 396 k-points, 2,000-point k-mesh for the density of states): 18 s on 16 vCPUs (AMD EPYC)."]}}